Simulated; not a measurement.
{"formula": "MnRh2TeO8", "space_group": "P2/m", "property": "magnetic moments under pressure", "method": {"name": "r²SCAN+U (U = 1.7 eV on Mn), from cells of slightly less and more volume with the shape and atoms relaxed, at 0 K", "program": "dft", "known_error": "In our tests of r²SCAN on three strongly magnetic metals, the net moment's fall with pressure was within 12% of the measured one in two of them, but three times too small in YFe₂, and in 29 crystals whose d ln m/d ln V was 1 or more, another meta-GGA found no magnetic order in half, and typically differed by a factor of two in the rest."}, "notes": ["The values leave out spin–orbit coupling.", "The remaining notes are on the crystal's structure and ground state.", "r²SCAN+U can choose the wrong magnetic order, or give one to a crystal that really has none."], "caution": "Some of these results are doubtful; see the notes after them.", "structure": {"cell": {"a": 4.492, "b": 6.211, "c": 4.596, "beta": 90.94}, "sites": [["Mn", "1a", 0, 0, 0], ["Rh", "2l", 0.5, 0.246, 0.5], ["Te", "1b", 0, 0.5, 0], ["O", "2m", 0.2868, 0, 0.3215], ["O", "2n", 0.2828, 0.5, 0.3221], ["O", "4o", 0.2079, 0.2583, 0.8261]], "relaxed_in": "r²SCAN+U (U = 1.7 eV on Mn)", "starting_structure": "a calculated one from the Alexandria database"}, "values": {"log_moment_slope_with_log_volume": 1.13, "hydrostatic_bulk_modulus_GPa": 170}, "ground_state": {"method": "r²SCAN+U", "program": "dft", "energy_above_hull_meV_per_atom": 37, "magnetic_order": "ferromagnetic"}, "notes_on_the_results": {"notes": ["With 2% less and more volume (steps of 0.02 in ln V), and the shape and atoms relaxed, in the same magnetic order, the pressure changes by +3.41 and −3.37 GPa, which is a bulk modulus of 170 GPa. Each 1% of volume changes a by 0.62%, b by 0.23% and c by 0.15%, and the angles too.", "The integral of the spin density's size, which is 0.42 μB per atom, changes by −2.59% when squeezed and by +1.91% when stretched, so d ln m/d ln V is 1.13. The net moment doesn't change.", "Its elastic constants didn't settle whether the structure is mechanically stable, and these results are for it with its symmetry kept.", "The remaining notes are on the crystal's structure and ground state.", "A distortion to a lower symmetry strains the crystal by up to 1.3% and shifts atoms by up to 0.04 Å, which is averaged out in the structure that is given.", "The crystal comes out as a metal with its U, which suits insulators: a U favours moments, and an order of charges or orbitals that would open a gap can be missed.", "r²SCAN+U can leave a compound of trivalent Mn without a gap, and in another magnetic order, where the real one is an insulating antiferromagnet.", "The search for its ground state included starts in which octahedra of Mn had been given a Jahn–Teller distortion, and the lowest state came from those. Other distortions weren't searched for, so the crystal may be unstable against one.", "Its competing phases had fewer starts in their searches, so one with Mn may have a lower state too, which would raise the energy above the hull."]}, "run_times": {"this_property": ["r²SCAN+U relaxation in a fixed cell, 11 runs (12 atoms, 672 k-points, spin-polarised): from 57 s (2 steps) to 3.9 min (5 steps) on 16 vCPUs (Intel Xeon), summing to 21 min."]}}